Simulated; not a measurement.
{"formula": "Ho2CF2", "space_group": "P-3m1", "property": "electric field gradients and quadrupole couplings", "method": {"name": "r²SCAN", "program": "our DFT code", "known_error": "In our tests on 74 crystals, 83 quadrupole couplings of various elements lay typically 10% from the measured ones, and within 25% four times in five, though small ones can be far off."}, "notes": ["The gradients are for atoms at rest. Vzz is the tensor's principal value of largest size.", "The remaining notes are on the crystal's structure and ground state.", "Ho is calculated as trivalent, with its 4f electrons held in the core, so their moment and levels are left out. Its PAW file is pslibrary's, regenerated with an added f projector that was set by agreement with VASP.", "The gap in r²SCAN is typically 20 to 30% too narrow, by our tests."], "values": {"sites": {"Ho": {"Vzz_1e21_V_per_m2": null}, "C": {"Vzz_1e21_V_per_m2": 0.049, "asymmetry": 0.0, "Vzz_axis": "along c"}, "F": {"Vzz_1e21_V_per_m2": 0.25, "asymmetry": 0.0}}}, "structure": {"cell": {"a": 3.633, "c": 6.25}, "sites": [["Ho", "2d", "1/3", "2/3", 0.2144], ["C", "1a", 0, 0, 0], ["F", "2d", "1/3", "2/3", 0.6125]], "relaxed_in": "r²SCAN", "starting_structure": "a calculated one from the Materials Project"}, "ground_state": {"method": "r²SCAN", "program": "our DFT code", "energy_above_hull_meV_per_atom": 0, "magnetic_order_without_4f_moments": "none"}, "notes_on_the_results": {"notes": ["In 10²¹ V/m², Vzz comes out as +5.89 (asymmetry 0.00) at Ho. That isn't given as a value, since the 4f electrons are frozen as a round shell, which leaves out their own gradient.", "By Löwdin's projections, C's p orbital along the axis of Vzz holds 1.22 electrons, and the two across it 1.19 each on average. These counts move charge from anions to cations, so they compare only between sites with like neighbours, and to about 0.03 electron. In our tests an imbalance of under 0.2 electron followed the gradient poorly."]}, "run_times": {"this_property": ["Our DFT code, r²SCAN single point with electric field gradients (5 atoms, 600 k-points): 5 s on 4 vCPUs (AMD EPYC).", "Our DFT code, r²SCAN single point (5 atoms, 600 k-points): 4 s on 4 vCPUs (AMD EPYC).", "Together these used 36 vCPU-seconds."]}}